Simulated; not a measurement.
{"film": "amorphous In–Ga–Zn oxide (In:Ga:Zn = 2:1:2)", "defect": "one F in place of an O", "series": "F atoms in place of O in amorphous In–Ga–Zn oxide (In:Ga:Zn = 2:1:2), from site to site", "method": "Plane-wave PAW DFT in our DFT code, at the one k-point (¼, ¼, ¼) and at the film's own fixed lattice. r²SCAN found the structures, with the middle of a smooth cutoff at 330 eV in the searches and then at 540 eV. HSE06, DD-PBE0 and HISS are single points at those structures, at 510 eV. DD-PBE0 has 1/ε∞ = 0.265 of exact exchange, by the film's calculated ε∞, and HISS is a double range-separated hybrid. An even number of electrons was relaxed without spin, and then tested for a lower magnetic state in r²SCAN, but not in the hybrids. \"HSE06, relaxed\" is no single point, but has each structure converged again in HSE06. At each charge DFT relaxed starting structures about the site. Where a first round of those gave a form of the wanted sort, with an even number of electrons, a learned potential proposed more. The lowest form of that sort was taken, which needn't be the lowest in the cell. Where hops were searched, it then settled, step by step, into any lower minimum that it reaches with its charge kept, either over less than 0.2 eV or, if that minimum is no hop away, by a way no higher than its lowest hop. The film wasn't annealed about it. At +1 it's the ion F⁻ at the chosen O's site, or within 2.5 Å of it. At −1, r²SCAN searched for a form that traps two further electrons on metals, of which one lies within 4.2 Å of that site or of the ion. Where there is none, or the level (+1/−1) lies over the conduction edge, it's a shallow donor as far as this search shows, and any such trap is at most metastable. Its starts had the ion at or beside its site, so that form and level are for an ion that has had no time to diffuse away. Parting into a neutral vacancy and a distant ion is often lower, and is estimated apart, where both were calculated. That adds the vacancy's formation energy to that of the added ion that is its cell's lowest in r²SCAN, with no interaction or barrier. Charge 0 wasn't searched, since all three traps of one electron that we tested gave it to the band in a larger cell. A formation energy has the Fermi level at the same method's conduction edge, counts F from ½F₂ and O from ½O₂ at rest, and has Kumagai and Oba's correction for a charge's images. A level (q/q′) is the Fermi level at which those charges' lowest forms tie. Unless they say otherwise, levels are counted from the same method's conduction edge in the perfect cell, with its atoms at rest, so a positive one is in the band. The valence edge is that cell's highest filled level, and a level under it means that the holes would rather be in the band. Two charges' forms may lie at different places, and what is calculated from both then includes the energy of that move. The edges are from a 2×2×2 mesh through Γ. Electrons that spread over more than a quarter of the atoms are the band's, and give no value. Atoms' charges and spins, lengths and harmonic wavenumbers are r²SCAN's, the last with all but the defect's own atoms held. A free energy adds the ideal gases, those atoms' modes and an O₂'s spin states, less the chosen O's three modes for each O of the film that those atoms include or replace, and no other change in the film's vibrations or edges. To see whether the glass itself had relaxed, each of r²SCAN's forms was undone and relaxed, which can miss a gain. A form one hop away wasn't, and may include one. It's the end of a hop that was recorded, and others may end lower. In, Ga and Zn count as bonded to O, F or N within 2.65, 2.35 and 2.5 Å, and to Cl within 0.35 more. Two anions are bonded within 2.1 Å, or 2.3 with Cl. A metal's count of O leaves out an added O₂. Its bond to O is broken or made if it passes that length by 0.15 Å on both sides. Coordinates are in Å from the middle of the defect's anions, or from the O that has most of a lone hole, as are a form's distances to the chosen site and to other forms. The film's change leaves out any atom that is added or taken out, with its bonds.", "film's_making": "The film is modelled by 7 cubic, periodic and stoichiometric cells of 161 atoms, with no surface and no hydrogen of their own. A learned potential cooled each from a melt, at 10 K/ps from 1,900 to 700 K, at no pressure. 1 more of this film's cells was dropped for beginning to crystallise. r²SCAN relaxed the cells to zero pressure, though a cube keeps a shear stress of about 1 GPa, and aged them: it put a vacancy (neutral, and +2) or a proton at each O, or a hydride beside each metal atom, relaxed, undid that and relaxed again, and kept any form that was over 0.04 eV lower with no O–O or metal–metal bond. A wider search can still find lower ones. A sputtered or ALD film isn't made so, and its structure may differ.", "known_errors": "At 30 sites of ten such defects in three compositions, r²SCAN's search was repeated with up to twice the starts and other random shakes. Of their 55 forms, 51 kept their energy within 0.05 eV. The other four differed by 0.3 to 0.5 eV (20 to 35% of r²SCAN's mean gap), two each way, so a search can miss a lower form. The two that fell were among the five traps beside F or Cl, so the level (+1/−1) may well be too high, there by 0.15 eV. In cells four times as large, relaxed again in r²SCAN at the lower cutoff and with no new search, 55 formation energies moved by 0.13 eV, and 39 levels by 0.12 (root mean squares; both about 9% of that gap). Those of charged added O, of two holes and of two trapped electrons moved by up to 0.5. At the same structures, 16 r²SCAN levels differed in VASP by 0.04 eV, and 47 formation energies by 0.08 (root mean squares; 3 and 6% of that gap). From each method's conduction edge, 27 two-electron levels of added O, and of N, F or Cl in an O's place, lay on average 0.60 eV higher in r²SCAN than in the RPA with G₀W₀'s edge, and 0.42 higher in HSE06 (20 and 14% of G₀W₀'s gap). DD-PBE0's and HISS's differed from the RPA's by 2 and 4% of it (root mean squares).", "lab_check": "No energy or level of this defect in an amorphous film was compared with a measurement, so those and their trends with composition are unchecked. In crystals, the enthalpies of making ZnF₂ and GaF₃ from their metals' oxides and F₂, with O₂ given off, were compared with measured ones, at 298 K and with r²SCAN's harmonic modes. HSE06's were 2.5% off (0.05 eV for each F; a root mean square), within our bar of 0.2 eV, r²SCAN's and DD-PBE0's 3%, and HISS's 6%. In crystalline In₂O₃ and ZnO, r²SCAN's search found no form that traps further electrons. That agrees with measured films of In₂O₃ and (Mg,Zn)O, in which F is a shallow donor, though most of their F gives no carrier. HSE06's gap of amorphous InGaZnO₄ is 21% under measured ones, and DD-PBE0's and HISS's are 8 to 9% over.", "cell": {"atoms": "In28 Ga14 Zn28 O91", "side_Å": 12.71, "film's_density_g/cm³": 6.03}, "site": "cell 2, site 93 (In2GaZn), an O that was chosen at random, apart from its cell's others", "that_O_in_the_perfect_film": {"its_metals_(and_how_many_O_each_has)": "Zn at 1.88 Å (4 O), Ga at 2.07 Å (5 O), In at 2.16 Å (6 O), In at 2.34 Å (6 O)", "Bader_charge_e": -1.3, "electron's_potential_energy_over_the_mean_at_O_eV": -0.06, "atoms_within_3.5_Å_of_it_xyz": "O 0.00 0.00 0.00; Zn 1.87 0.26 0.04; Ga -0.45 -1.73 -1.05; In -1.25 -0.62 1.65; In -1.03 2.07 -0.38; O -2.07 -1.63 -0.17; O 0.72 -1.30 -2.40; O -2.58 0.97 1.00; O 0.59 2.24 -1.95; O -0.28 0.84 2.93; O 0.27 -3.10 0.01; O -2.30 1.12 -1.85; Zn 0.94 0.50 -2.98; O 0.47 3.05 0.85; O 2.64 -0.12 1.84; O 2.99 -0.01 -1.58"}, "cell's_gap_eV": {"r²SCAN": 1.16, "HSE06": 2.25, "DD-PBE0": 3.09, "HISS": 3.15, "HSE06, relaxed": 2.33}, "calculated_static_permittivity_in_the_correction": 13.2, "charges": [{"charge": "+1", "starting_structures": "22", "it_is": "a fluoride ion", "its_anions": [{"atom": "F", "its_metals_(and_how_many_O_each_has)": "Zn at 1.92 Å (3 O), In at 2.26 Å (5 O), In at 2.39 Å (5 O)", "Bader_charge_e": -0.79}], "from_the_chosen_site_Å": 0.28, "film's_change": {"furthest_move": "Ga by 0.34 Å"}, "atoms_within_3.5_Å_xyz": "F 0.00 0.00 0.00; Zn 1.91 -0.01 -0.16; In -1.40 -0.83 1.57; In -1.21 2.00 -0.51; O -2.04 -1.69 -0.30; Ga -0.68 -2.24 -1.33; O -0.38 0.60 2.79; O -2.64 0.79 0.86; O 0.46 1.99 -2.05; O 0.60 -1.53 -2.42; O 0.33 2.84 0.73; O 2.54 -0.36 1.66; Zn 0.80 0.25 -3.12; O -2.41 0.99 -1.97; O 2.94 -0.22 -1.78; O 0.11 -3.45 -0.16", "its_own_atoms'_wavenumbers_cm⁻¹": [435, 229, 203], "formation_energy_eV": {"r²SCAN": -1.2, "HSE06": -1.06, "DD-PBE0": -0.72, "HISS": -0.83, "HSE06, relaxed": -1.03}, "of_which_the_images'_correction_in_r²SCAN_eV": 0.12, "to_add_for_a_free_energy_eV": {"against": "1 bar of F₂ and 0.2 bar of O₂", "100 °C": -0.06, "400 °C": -0.12}}, {"charge": "−1", "starting_structures": "48, of which 33 shared their charge with a band, or had no bond to hold it", "it_is": "a fluoride ion, with two electrons trapped near it", "its_anions": [{"atom": "F", "its_metals_(and_how_many_O_each_has)": "Zn at 1.91 Å (3 O), In at 2.29 Å (5 O), In at 2.29 Å (4 O)", "Bader_charge_e": -0.8}], "trapped_electrons": {"of_the_highest_filled_level": "In with 3 O has 18% (and gains 0.66 e), In with 4 O has 12% (and gains 0.36 e)", "closest_of_those_metals": "In–In at 2.91 Å, against 3.66 in the perfect film"}, "from_the_chosen_site_Å": 0.41, "film's_change": {"furthest_move": "O by 1.64 Å", "move_over_0.5_Å": "1 O and 1 In", "bonds_broken": "2 In–O, 1 Ga–O and 2 Zn–O", "bonds_made": "1 Zn–O"}, "atoms_within_3.5_Å_xyz": "F 0.00 0.00 0.00; Zn 1.90 -0.15 -0.14; In -1.22 1.89 -0.42; In -1.31 -1.04 1.56; O 0.45 1.90 -1.96; O -2.06 -1.82 -0.33; O -2.62 0.61 0.98; O 0.21 2.69 0.97; Ga -0.73 -2.42 -1.37; O 0.58 -1.66 -2.37; O -0.40 0.28 3.00; Zn 0.75 0.13 -3.03; O 2.75 -0.54 1.52; O -2.46 0.89 -1.86; O 3.03 1.65 -0.14; O 2.97 -0.33 -1.74", "its_own_atoms'_wavenumbers_cm⁻¹": [420, 278, 191], "trapped_electrons'_Kohn–Sham_level_from_the_conduction_edge_eV": {"r²SCAN": -0.39, "HSE06": -1.01, "DD-PBE0": -1.78, "HISS": -1.54, "HSE06, relaxed": -1.12}, "formation_energy_eV": {"r²SCAN": 0.52, "HSE06": 0.09, "DD-PBE0": -0.29, "HISS": -0.4, "HSE06, relaxed": 0.04}, "of_which_the_images'_correction_in_r²SCAN_eV": 0.05, "to_add_for_a_free_energy_eV": {"against": "1 bar of F₂ and 0.2 bar of O₂", "100 °C": -0.06}}], "between_the_charges'_forms_in_r²SCAN_Å": {"+1 and −1": 0.2}, "levels_from_the_conduction_edge_eV": {"(+1/−1)": {"r²SCAN": 0.86, "HSE06": 0.58, "DD-PBE0": 0.22, "HISS": 0.22, "HSE06, relaxed": 0.53}}, "stablest_of_these_charges_at_the_conduction_edge,_before_any_hop": {"r²SCAN": "+1", "HSE06": "+1", "DD-PBE0": "+1", "HISS": "+1", "HSE06, relaxed": "+1"}, "those_methods_agree_on_it": true, "formation_energy_of_this_site's_bare_vacancy,_before_any_settling_elsewhere,_by_charge_eV": {"+2": {"r²SCAN": 3.07, "HSE06": 2.98, "DD-PBE0": 3.71, "HISS": 3.75, "HSE06, relaxed": 3.05}, "0": {"r²SCAN": 3.94, "HSE06": 3.66, "DD-PBE0": 3.7, "HISS": 4.07, "HSE06, relaxed": 3.65}}, "energy_of_filling_it_from_½F₂,_with_electrons_at_the_conduction_edge_eV": {"from charge 0 to +1": {"r²SCAN": -5.14, "HSE06": -4.72, "DD-PBE0": -4.42, "HISS": -4.9, "HSE06, relaxed": -4.68}, "from charge +2 to +1": {"r²SCAN": -4.27, "HSE06": -4.05, "DD-PBE0": -4.43, "HISS": -4.58, "HSE06, relaxed": -4.08}}, "if_it_parts_into_that_vacancy_and_a_distant_ion": {"added_ions_compared_in_this_cell": 2, "formation_energy_of_the_lowest_at_−1_eV": {"r²SCAN": -3.01, "HSE06": -2.97, "DD-PBE0": -3.36, "HISS": -3.67, "HSE06, relaxed": -3.0}, "its_sum_with_the_neutral_vacancy's_eV": {"r²SCAN": 0.93, "HSE06": 0.7, "DD-PBE0": 0.34, "HISS": 0.41, "HSE06, relaxed": 0.64}, "that_sum_over_the_searched_form_at_−1_eV": {"r²SCAN": 0.41, "HSE06": 0.6, "DD-PBE0": 0.63, "HISS": 0.8, "HSE06, relaxed": 0.6}, "level_(+1/−1)_with_that_sum,_from_the_conduction_edge_eV": {"r²SCAN": 1.07, "HSE06": 0.88, "DD-PBE0": 0.53, "HISS": 0.62, "HSE06, relaxed": 0.84}}, "notes": ["At charge −1, in r²SCAN, the highest filled level lies within 0.55 eV of the conduction edge, so in a larger cell the band may take its electrons.", "In r²SCAN, HSE06, DD-PBE0, HISS and relaxed HSE06 it's a shallow donor here, unless the ion can leave its site behind, and this form at −1 is at most metastable."], "note_on_the_runs": "A run of rough relaxations has up to four, with the time of all and the steps of the longest.", "run_times": ["rough r²SCAN relaxations of a search, in our DFT code, 23 runs (161 atoms): 74 to 1,958 s each on 4 vCPUs (AMD EPYC, Intel Xeon).", "relaxations with a learned potential, and not DFT (161 atoms): 7 s on one shared H100.", "r²SCAN relaxation and single point, in our DFT code, 2 runs (161 atoms): 272 to 363 s each on 8 vCPUs (AMD EPYC 9755).", "single points in HSE06, DD-PBE0, HISS, with the search for lower states, in our DFT code, 2 runs (161 atoms): 37 to 38 s each on one H100.", "HSE06 relaxation and single point, in our DFT code, 2 runs (161 atoms): 30 to 32 s each on one H100.", "r²SCAN force constants by finite differences, in our DFT code, 3 runs (161 atoms): 159 to 400 s each on 8 vCPUs (AMD EPYC, AMD EPYC 9755).", "the molecule F₂ in each method, with its modes, in our DFT code (2 atoms): 199 s on 8 vCPUs (AMD EPYC).", "the molecule O₂ in each method, in our DFT code (2 atoms): 48 s on one H200.", "rough r²SCAN relaxations of a search, in our DFT code (161 atoms): 52 s on 8 vCPUs (AMD EPYC).", "r²SCAN relaxation and single point, in our DFT code (161 atoms): 11 s on one H200.", "single points in HSE06, DD-PBE0, HISS, with the search for lower states, in our DFT code (161 atoms): 35 s on one H200.", "HSE06 relaxation and single point, in our DFT code (161 atoms): 22 s on one H200.", "single points in r²SCAN, HSE06, DD-PBE0, HISS, with the search for lower states, in our DFT code (161 atoms): 107 s on one H200.", "single points in HSE06, with the search for lower states, in our DFT code (161 atoms): 33 s on one H200."]}